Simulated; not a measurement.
{"material": "amorphous Al₈₂Zr₁₃Ta₅ oxide", "nominal_atomic_percent": {"Al": 31.36, "O": 61.76, "Ta": 1.91, "Zr": 4.97}, "how_its_cells_were_made": "The learned potential PET-MAD-S 1.6 cooled 6 melts of about 102 atoms (starting temperature 2900 to 3400 K) at 64 to 74 K/ps, with its pressure corrected to DFT's, to 45% of their starting temperature, and then to 300 K in a few ps. VASP, in r²SCAN+rVV10 without spin, then relaxed each glass's atoms and volume at 0 K. Springs kept the hot anions from pairing. So fast a quench leaves more disorder than a real glass has, and the composition may really crystallise or unmix.", "cell": "Number 4 of 6. One cell's values scatter about the glass's.", "atoms_in_the_cell": {"Al": 32, "O": 63, "Ta": 2, "Zr": 5}, "structure": {"method": "A learned potential's quench, last relaxed in r²SCAN+rVV10 by our DFT code.", "cubic_cell_side_angstrom": 10.488, "positions_angstrom": {"Al": [[5.47, 4.56, 5.87], [2.72, 1.16, 1.3], [8.65, 5.98, 1.96], [9.18, 2.7, 3.34], [6.96, 2.03, 1.01], [2.34, 6.61, 9.73], [9.96, 1.03, 1.13], [5.13, 1.47, 5.91], [1.38, 3.19, 3.01], [10.14, 5.73, 9.54], [3.03, 6.2, 2.32], [3.06, 5.32, 4.97], [4.58, 7.92, 3.83], [10.42, 5.15, 4.04], [7.18, 6.57, 4.45], [3.35, 1.74, 8.67], [6.46, 2.88, 8.26], [8.61, 1.54, 6.5], [2.13, 8.82, 4.71], [10.22, 0.45, 4.13], [7.12, 10.12, 7.69], [6.2, 7.06, 1.35], [2.86, 4.91, 7.7], [4.77, 0.19, 3.33], [8.34, 5.04, 6.89], [4.38, 3.17, 3.03], [7.44, 4.81, 9.92], [9.29, 8.09, 8.77], [10.07, 8.0, 4.01], [0.34, 6.88, 6.81], [7.72, 9.23, 0.42], [5.19, 10.13, 0.36]], "O": [[5.51, 2.76, 1.72], [1.79, 5.02, 3.47], [10.42, 1.52, 6.9], [4.5, 4.38, 4.35], [10.01, 5.46, 5.89], [5.82, 2.98, 6.5], [8.77, 1.46, 4.64], [9.28, 9.56, 3.68], [2.11, 3.19, 8.22], [7.41, 1.41, 7.94], [8.76, 3.35, 6.5], [5.92, 8.58, 0.43], [4.16, 0.23, 1.67], [10.29, 1.85, 10.08], [0.14, 1.49, 2.79], [8.01, 7.57, 1.13], [1.18, 5.25, 10.26], [2.65, 9.06, 6.51], [6.3, 0.18, 5.9], [4.24, 0.27, 9.54], [0.25, 3.32, 4.43], [3.09, 8.14, 9.15], [4.64, 7.14, 2.27], [7.03, 6.11, 2.78], [3.73, 4.61, 1.8], [9.4, 9.84, 0.9], [1.11, 10.41, 5.04], [1.14, 8.69, 3.1], [2.03, 4.44, 6.07], [0.78, 7.65, 5.29], [10.21, 4.11, 8.63], [5.58, 9.18, 7.84], [0.76, 3.44, 1.42], [8.0, 9.17, 9.07], [9.0, 4.45, 3.11], [6.91, 3.15, 10.13], [6.79, 0.4, 0.41], [8.6, 10.12, 6.54], [3.73, 9.45, 4.05], [3.15, 6.95, 4.24], [9.13, 6.41, 8.07], [6.34, 9.96, 3.15], [1.39, 0.07, 0.98], [3.56, 5.31, 9.35], [2.23, 7.17, 1.03], [8.52, 7.58, 4.89], [4.15, 5.47, 6.58], [2.76, 2.34, 10.45], [10.38, 7.51, 10.05], [10.06, 6.61, 2.9], [8.89, 5.24, 0.28], [6.01, 7.83, 4.79], [2.05, 0.31, 8.47], [8.48, 2.02, 1.82], [3.94, 1.01, 7.08], [7.03, 5.36, 5.68], [4.76, 2.88, 8.9], [2.82, 2.25, 2.74], [1.56, 6.22, 7.94], [0.02, 8.49, 7.61], [4.82, 1.72, 4.18], [7.17, 4.6, 8.2], [6.09, 5.62, 0.23]], "Ta": [[0.99, 3.28, 10.06], [3.76, 9.48, 8.05]], "Zr": [[0.76, 8.68, 1.18], [0.85, 10.21, 7.06], [7.46, 9.5, 4.71], [0.37, 3.48, 6.73], [4.69, 4.1, 0.09]]}}, "density": {"method": "The volume that VASP's r²SCAN+rVV10 gave after the learned potential's quench.", "known_error": "It was 4% from the measured density (root mean square) in 45 oxide glasses and dense films.", "g_per_cm3": 3.87}, "thermal_conductivity": {"method": "Calculated by the harmonic theory of Allen and Feldman, in r²SCAN+rVV10 without spin, by our plane-wave PAW DFT code. That relaxed the cell's atoms again at its volume, to 0.003 eV/Å, and found its force constants by perturbation theory, at 500 eV and Γ. They were interpolated to 4×4×4 wavevectors, with the long-ranged forces of the Born charges. A mode's diffusivity sums its couplings to the others by the heat flux, and we gave that sum's delta function a Gaussian's standard deviation of 1.4 meV, which is four spacings of the lower half of the modes. The modes have Bose–Einstein statistics, and the structure is frozen at every temperature. Anharmonicity, the long free paths of sound waves, any electrons' heat and a film's interfaces are left out.", "known_error": "It usually reads low, and it failed its check on films. For about 55 bulk oxide glasses at room temperature, it gave a median 0.8 of the measured value, and 0.65 to 1.1 for eight in ten. About a quarter of those were measured as diffusivities, which we multiplied by our own heat capacities. For 19 oxide and nitride films the median was 0.8 too, but that range was 0.5 to 1.6, and it predicted the changes between one laboratory's films no better than assuming none. In–Zn and In–Ga–Zn oxides read 0.45 to 0.75, and no oxide of Hf or Zr could be checked. Other temperatures are nearly unchecked, and the cold values can be much lower still, as Si₃N₄'s was at 100 K.", "at_300_k_w_per_m_k": 1.2, "along_x_y_and_z_at_300_k_w_per_m_k": [1.17, 1.23, 1.2], "by_temperature_w_per_m_k": {"100 K": 0.461, "150 K": 0.724, "200 K": 0.93, "250 K": 1.08, "300 K": 1.2, "400 K": 1.35, "500 K": 1.43, "600 K": 1.49}}, "dielectric_response": {"method": "Perturbation theory in r²SCAN+rVV10 by our DFT code, on a shifted 2×2×2 mesh, with the ions' part from the harmonic modes at Γ. One soft mode can dominate that part in a cell.", "known_error": "These weren't themselves checked against measurements. In 356 oxide cells both constants were a median 2% above those of a method in VASP, whose static constant erred by about 25% against measured oxides. That one was 1.6 to 1.8 times too high for five of nine films with much La or Zr, and only 0.4 to 0.6 of the four highest measured constants, those of Nb₂O₅, SrTa₂O₆, LaLuO₃ and a bismuth borate.", "electronic_dielectric_constant": 3.13, "static_dielectric_constant": 9.94, "mean_born_charges_e": {"Al": 2.86, "O": -1.97, "Ta": 4.93, "Zr": 4.56}}, "run_times": ["r²SCAN+rVV10 relaxation, perturbation theory with a field and Allen–Feldman sums in our DFT code (102 atoms): 356 s on 16 vCPUs (AMD EPYC)."]}